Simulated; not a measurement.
{"formula": "SrCuAs2", "space_group": "P4/nmm", "property": "electric field gradients and quadrupole couplings", "method": {"name": "r²SCAN", "program": "dft", "known_error": "In our tests on 74 crystals, 83 quadrupole couplings of various elements lay typically 10% from the measured ones, and within 25% four times in five, though small ones can be far off."}, "notes": ["The gradients are for atoms at rest. Vzz is the tensor's principal value of largest size. A coupling is the size of eQVzz/h, for the isotope's tabulated quadrupole moment Q (Stone, IAEA, INDC(NDS)-0833, 2021). A site's number counts its element's sites in the structure's order."], "caution": "Some of these results are doubtful; see the notes after them.", "values": {"sites": {"Sr": {"Vzz_1e21_V_per_m2": -1.32, "asymmetry": 0.0, "isotope": "87Sr", "quadrupole_coupling_size_MHz": 9.74, "highest_NQR_line_MHz": 1.62}, "Cu": {"Vzz_1e21_V_per_m2": 1.67, "asymmetry": 0.0, "Vzz_axis": "along c", "isotope": "63Cu", "quadrupole_coupling_size_MHz": 8.87, "highest_NQR_line_MHz": 4.43}, "As1": {"Vzz_1e21_V_per_m2": -31.1, "asymmetry": 0.0, "isotope": "75As", "quadrupole_coupling_size_MHz": 234, "highest_NQR_line_MHz": 117}, "As2": {"Vzz_1e21_V_per_m2": -7.82, "asymmetry": 0.0, "isotope": "75As", "quadrupole_coupling_size_MHz": 58.8, "highest_NQR_line_MHz": 29.4}}}, "structure": {"origin_choice": 2, "cell": {"a": 3.935, "c": 11.198}, "sites": [["Sr", "2c", 0.25, 0.25, 0.2646], ["Cu", "2a", 0.75, 0.25, 0], ["As", "2b", 0.75, 0.25, 0.5], ["As", "2c", 0.25, 0.25, 0.87]], "relaxed_in": "r²SCAN", "starting_structure": "a calculated one from the Alexandria database"}, "ground_state": {"method": "r²SCAN", "program": "dft", "energy_above_hull_meV_per_atom": 68, "magnetic_order": "none"}, "notes_on_the_results": {"notes": ["By Löwdin's projections, Cu's d orbitals hold 9.69 electrons, and dxy + dx²−y² − (dxz + dyz)/2 − dz² is +0.05, with z along the axis of Vzz. These counts move charge from anions to cations, so they compare only between sites with like neighbours, and to about 0.03 electron. A positive imbalance makes Vzz more positive, but uneven p orbitals, which aren't counted, often outweigh it.", "At Sr, As1 and As2, a coarser mesh of k-points may change the gradient by up to a quarter, or by 0.04 × 10²¹ V/m² where it is small.", "The remaining notes are on the crystal's structure and ground state.", "Another structure of this formula, one from Alexandria in space group Cmcm, lies 42 meV per atom below the crystal."]}, "run_times": {"this_property": ["r²SCAN single point with electric field gradients (8 atoms, 2,250 k-points): 24 s on 16 vCPUs (Intel Xeon).", "r²SCAN single point with electric field gradients (8 atoms, 1,024 k-points): 43 s on 4 vCPUs (Intel Xeon).", "r²SCAN single point (8 atoms, 486 k-points): 41 s on 4 vCPUs (Intel Xeon).", "Together these used 12 vCPU-minutes."]}}